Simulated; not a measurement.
{"formula": "Tl3Ce3NpSe8", "space_group": "R-3m", "property": "magnetic ground state among collinear orders", "method": {"name": "r²SCAN+rVV10", "program": "dft", "known_error": "On compounds of Ce, Yb and the actinides in our tests, it told rightly whether a magnet has a net moment or is an antiferromagnet in 29 of 41, and gave moments to 30 of 43 that have no magnetic order."}, "notes": ["The moments are spins alone, and a site's is that within a sphere whose radius is about 0.4 of its atom's shortest bond.", "A label such as Se2 counts that element's sites, in the structure's order.", "The values with spin–orbit coupling rest on a further run, with no atom moved and the spins started along c. All the others leave it out. A small change in Ce's spin doesn't show that the coupling matters little.", "r²SCAN leaves the 4f electron of trivalent Ce at the Fermi level, which can make an insulator a metal. A partly filled 4f shell has several states in r²SCAN, and a calculation can end in one that is up to 0.1 eV per atom above the lowest.", "A partly filled 5f shell has several states in r²SCAN, and a calculation can end in one that is up to 0.1 eV per atom above the lowest, with another gap and another ranking of the magnetic orders.", "The moments on neptunium are the spins alone, without the orbital moment, which opposes the spin and is usually as large or larger. The real moments on neptunium, and their order, may be quite different, or they may vanish.", "r²SCAN puts the filled 5f levels of neptunium too high and the empty ones too low, so the real gap may be much wider than r²SCAN's.", "The moment on Ce is the spin alone, without the orbital moment, which opposes the spin and is usually larger."], "caution": "Some of these results are doubtful; see the notes after them.", "values": {"magnetic_order": "ferromagnetic", "net_moment_μB_per_formula_unit": 6.0, "magnetisation_T": 0.14, "site_moments_μB": {"Ce": 0.99, "Np": 3.11, "Se2": -0.05}, "with_spin_orbit": {"sizes_of_spin_moments_μB": {"Ce": 0.97, "Np": 2.95}, "net_spin_moment_μB_per_formula_unit": 5.85}, "without_it_on_the_same_k_points": {"sizes_of_spin_moments_μB": {"Ce": 0.99, "Np": 3.11}, "net_spin_moment_μB_per_formula_unit": 6.0}}, "structure": {"cell": {"a": 8.588, "c": 22.879}, "sites": [["Tl", "9d", 0.5, 0, 0.5], ["Ce", "9e", 0.5, 0, 0], ["Np", "3a", 0, 0, 0], ["Se", "6c", 0, 0, 0.2625], ["Se", "18h", 0.1599, 0.8401, 0.0686]], "relaxed_in": "r²SCAN+rVV10", "starting_structure": "a calculated one from the Alexandria database"}, "ground_state": {"method": "r²SCAN+rVV10", "program": "dft", "energy_above_hull_meV_per_atom": 32}, "notes_on_the_results": {"notes": ["By their coarse meshes of k-points, the list's energies can be several meV off.", "This is the lowest state found from ten collinear starts. The list's distances and energies, per Ce or Np atom, are from rougher runs with fewer k-points, on the structure relaxed from parallel spins. With the two compared states relaxed and with the full k-points, the best other state, with Ce opposed to Np, lies 4.5 meV per Ce or Np atom higher. The list leaves out further states, from +8.6 up."]}}